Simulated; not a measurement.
{"formula": "Cs4Pr6C2I13", "space_group": "I4_1/amd", "property": "electric field gradients and quadrupole couplings", "method": {"name": "r²SCAN+rVV10", "program": "our DFT code", "known_error": "In our tests on 74 crystals, none a known magnet or with a U, 83 quadrupole couplings lay typically 10% from the measured ones, but small ones can be far off, and in four salts with nearly degenerate d orbitals Fe's Mössbauer splittings were mostly 1.6 to 3 times too large."}, "notes": ["The gradients are for atoms at rest. Vzz is the tensor's principal value of largest size. A coupling is the size of eQVzz/h, for the isotope's tabulated quadrupole moment Q (Stone, IAEA, INDC(NDS)-0833, 2021). A site's number counts its element's sites in the structure's order.", "Spin–orbit coupling is left out, which can move the gradients at and beside I. In our tests it moved some heavy elements' by next to nothing, and Bi's in Bi₂Se₃ by over half.", "The gradients are those of the magnetic state, whose order, uneven filling of the orbitals or slight distortion can give a site a gradient or an asymmetry that the structure's symmetry forbids. Where it makes a site's atoms differ, the largest is given. An NQR line leaves out the hyperfine field of that order, which would split it.", "In our tests on five metals of lanthanides with 4f in the core, each relaxed in both codes, our DFT code's and VASP's gradients at atoms other than the lanthanide and Pt differed by up to a quarter, and small ones and their asymmetries by more.", "Any hyperfine field from the 4f moments of Pr is left out.", "The remaining notes are on the crystal's structure and ground state.", "Pr is calculated as trivalent, with its 4f electrons held in the core, so their moment and levels are left out. Its PAW file is pslibrary's, regenerated with an added f projector that was set by agreement with VASP.", "Without a U, r²SCAN+rVV10 can turn an insulating oxide or halide with moments into a metal.", "r²SCAN+rVV10 can give a metal moments that are too large, or that the real one lacks, and can choose the wrong order."], "caution": "Some of these results are doubtful; see the notes after them.", "values": {"sites": {"Cs": {"Vzz_1e21_V_per_m2": 3.04, "asymmetry": 0.9, "isotope": "133Cs", "quadrupole_coupling_size_MHz": 0.252, "highest_NQR_line_MHz": 0.049}, "Pr1": {"Vzz_1e21_V_per_m2": null}, "Pr2": {"Vzz_1e21_V_per_m2": null}, "C": {"Vzz_1e21_V_per_m2": -2.81, "asymmetry": 0.03}, "I1": {"Vzz_1e21_V_per_m2": 6.14, "asymmetry": 0.0, "Vzz_axis": "along c (towards a neighbouring Pr)", "isotope": "127I", "quadrupole_coupling_size_MHz": 102, "highest_NQR_line_MHz": 30.6}, "I2": {"Vzz_1e21_V_per_m2": 14.4, "asymmetry": 0.9, "Vzz_axis": "at right angles to c", "isotope": "127I", "quadrupole_coupling_size_MHz": 239, "highest_NQR_line_MHz": 64.3}, "I3": {"Vzz_1e21_V_per_m2": -6.72, "asymmetry": 0.64, "Vzz_axis": "at right angles to c", "isotope": "127I", "quadrupole_coupling_size_MHz": 112, "highest_NQR_line_MHz": 31.4}, "I4": {"Vzz_1e21_V_per_m2": -15.1, "asymmetry": 0.25, "Vzz_axis": "at right angles to c", "isotope": "127I", "quadrupole_coupling_size_MHz": 252, "highest_NQR_line_MHz": 74.7}}}, "structure": {"origin_choice": 2, "cell": {"a": 17.982, "c": 12.632}, "sites": [["Cs", "16g", 0.1558, 0.4058, 0.875], ["Pr", "8e", 0, 0.25, 0.138], ["Pr", "16h", 0, 0.1094, 0.3763], ["C", "8e", 0, 0.25, 0.3201], ["I", "4a", 0, 0.75, 0.125], ["I", "16g", 0.3255, 0.5755, 0.875], ["I", "16h", 0, 0.0717, 0.1191], ["I", "16h", 0, 0.0765, 0.6343]], "relaxed_in": "r²SCAN+rVV10", "starting_structure": "a calculated one from the Materials Project"}, "ground_state": {"method": "r²SCAN+rVV10", "program": "our DFT code", "energy_above_hull_meV_per_atom": 18, "magnetic_order_without_4f_moments": "ferromagnetic", "kind_of_order_is_decided_in_this_method": false}, "notes_on_the_results": {"notes": ["In 10²¹ V/m², Vzz comes out as −15.6 (asymmetry 0.15) at Pr1 and +8.27 (asymmetry 0.90) at Pr2. That isn't given as a value, since the 4f electrons are frozen as a round shell, which leaves out their own gradient.", "By Löwdin's projections, I2's p orbital along the axis of Vzz holds 1.71 electrons, and the two across it 1.83 each on average; I3's p orbital along the axis of Vzz holds 1.83 electrons, and the two across it 1.76 each on average; I4's p orbital along the axis of Vzz holds 1.86 electrons, and the two across it 1.73 each on average. These counts move charge from anions to cations, so they compare only between sites with like neighbours, and to about 0.03 electron. In our tests an imbalance of under 0.2 electron followed the gradient poorly.", "At Cs and C, a coarser mesh of k-points may change the gradient by up to a quarter, or by 0.04 × 10²¹ V/m² where it is small.", "Where the asymmetry is near 1, Vzz's sign and axis say little.", "The remaining notes are on the crystal's structure and ground state.", "The magnetic order is undecided, since a rougher run with opposed spins, which are slight within the atomic spheres, ended near or below parallel spins and wasn't followed up.", "The ground state leaves out spin–orbit coupling, which would change its few states at the Fermi level."]}, "run_times": {"this_property": ["Our DFT code, r²SCAN+rVV10 single point with electric field gradients, 2 runs (50 atoms, spin-polarised): 5.4 min (45 k-points) and 8.1 min (48 k-points) on 16 vCPUs (Intel Xeon).", "Our DFT code, r²SCAN+rVV10 single point (50 atoms, 45 k-points, spin-polarised): 9.1 min on 16 vCPUs (Intel Xeon).", "Together these used 6.0 vCPU-hours."]}}